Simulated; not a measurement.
{"film": "amorphous Zr₂Al₂O₇", "guest": "W", "charge": "0", "method": "Plane-wave PAW DFT in our DFT code, at Γ, in fixed periodic cells with one added atom of the guest. Many starts were proposed by a learned potential, and r²SCAN found every structure here, with a cutoff of 330 eV, coarse grids and a held total spin. Energies are single points at those structures, with a free spin and the program's search for lower electronic states, in r²SCAN, r²SCAN+rVV10 and PBEsol at 570 eV, and in HSE06 and DD-PBE0 at 510 eV. (The cutoffs are smooth, and the program's warnings quote their upper ends, 10% higher.) Another method may prefer another site, spin or path than r²SCAN's. DD-PBE0 is PBE0 with 1/ε∞ of exact exchange, here 0.26. A full shell with a wide gap was tested for a magnetic state only in r²SCAN. There is no spin–orbit coupling, and no thermal or zero-point term. A cell's highest filled and lowest empty Kohn–Sham levels are given where they lie at the guest, shifted for its images, which can put them outside the gap.", "cells": "The film is modelled by 6 periodic cells, with no surface, which were chosen from 8 for a low energy and a wide gap. First the learned potential PET-MAD-S 1.6 quenched them from the melt at a median rate of about 60 K/ps, with springs to keep hot anions from pairing. r²SCAN, in an earlier build of our DFT code, then aged each by keeping whichever of over 100 local disturbances lowered it, and r²SCAN+rVV10 relaxed it to zero stress. This record uses 2 of them.", "check_against_measurements": "This film and charge haven't been checked. In the method's main check, which it missed, singly charged ions' barriers in SiO₂ and As₂Se₃ were about a quarter too low. Six looser comparisons were from 56% too low to 31% too high, and four disputed or doubtful measurements were missed by factors of 2 to 9.", "known_errors": "Cells' barriers scatter by a median 21% of their mean. A missed chain leaves a barrier too high, and a missed site too low. Searched twice as hard from another seed, 11 barriers under 2.8 eV moved by a mean of 7% (37% at worst). Higher ones are usually too high: 11 moved by a mean of 12% (39% at worst), mostly downwards. The RPA, at r²SCAN's structures, differed from 113 full shells' barriers by a mean of 4%, and VASP's r²SCAN from 14 barriers by 1%. In cells four times as large, 9 barriers at charge +1 moved by a mean of 1.4%, and 3 other saddles weren't found again. Real films have rarer and deeper traps, and other defects, than a few small cells do.", "film_alone": {"atoms_in_a_cell": {"Al": 20, "O": 70, "Zr": 20}, "density_g_per_cm3": 4.74, "r²SCAN_permittivity_at_Γ_as_a_median_of_three_cells": {"static": 15.85, "optical": 3.91}, "gap_at_Γ_eV": {"r²SCAN": 4.27, "r²SCAN+rVV10": 4.26, "PBEsol": 3.74, "HSE06": 5.4, "DD-PBE0": 6.26}}, "definitions": "A cell's barrier is the highest top on the lowest chain of hops found that takes the guest from its lowest site to a site at least 10 Å away, and counts from the lowest site. The search, in r²SCAN, pulled the guest from the low sites in many directions, ran elastic bands between some of them, converged the saddles that mattered, and relaxed to both sides of each. The other methods were run only at the first site and r²SCAN's one or two highest tops, so they can miss their own highest. It's that atom's own barrier, with no field and no other defect. The charge is the whole cell's, and the barrier has no correction for its images. The film's strain energy is that of its atoms as they stand, with the guest taken away, over the untouched film. Its lasting change compares the last site with the first, each emptied and relaxed. Two of the film's atoms count as bonded up to 0.33 Å over their covalent radii's sum, unless both are Si, Ge, B or P and they share two or more N, O or C neighbours. A bond is listed as broken or made only if their distance also changes by over 0.5 Å, and a metal's contacts with metals, Si or Ge aren't listed.", "this_charge's_mean_energy_over_the_stablest_at_mid-gap_eV": {"r²SCAN": 3.06, "HSE06": 4.34}, "mean_barrier_eV": {"r²SCAN": 3.75, "r²SCAN+rVV10": 3.79, "PBEsol": 3.53, "HSE06": 3.55, "DD-PBE0": 3.56}, "methods_spread_percent_of_r²SCAN's": 7, "methods_agree_on_the_cells'_order": true, "rates": {"about": "log₁₀ of the rate a second of such a move, from each method's mean barrier, with an assumed prefactor of 10¹³ a second, no field, and the film and the charge unchanged. An error of 0.2 eV is 1.5 powers of ten at 400 °C.", "100 °C": {"r²SCAN": -37.6, "r²SCAN+rVV10": -38.2, "PBEsol": -34.7, "HSE06": -34.9, "DD-PBE0": -35.1, "r²SCAN's_slowest_and_fastest_cells": [-39.7, -35.7]}, "400 °C": {"r²SCAN": -15.1, "r²SCAN+rVV10": -15.4, "PBEsol": -13.4, "HSE06": -13.6, "DD-PBE0": -13.7, "r²SCAN's_slowest_and_fastest_cells": [-16.2, -14.0]}}, "by_cell": {"cell 1": {"search": "5 paths that a learned potential proposed, 227 pulls and 13 bands met 136 sites and 25 converged saddles, in 11,088 force calls, of which the last 5,012 gained little or nothing.", "barrier_eV": {"r²SCAN": 3.9, "r²SCAN+rVV10": 3.99, "PBEsol": 3.77, "HSE06": 3.6, "DD-PBE0": 3.63}, "r²SCAN": {"lowest_site": {"film's_bonds_changed": {"broken": {"Al–O": 1, "Zr–O": 3}, "made": {"Al–O": 1, "Zr–O": 4}}, "neighbours_Å": "O 2.00, O 2.08, O 2.15, O 2.15, O 2.18, O 2.19, Zr 2.65", "guest's_Bader_charge_e": 1.46, "cell's_moment_μB": 0.0, "guest's_Hirshfeld_moment_μB": 0.7, "highest_filled_level": {"over_the_film's_valence_edge_eV": 3.01, "share_on_the_guest": 0.45}, "film's_strain_energy_eV": 5.87, "atoms_within_3.6_Å_of_the_guest_xyz": "O 1.10 -1.66 0.16; O -0.20 1.25 -1.65; O -0.93 -1.31 -1.42; O -0.26 -0.22 2.12; O -1.70 1.32 0.34; O 0.73 1.92 0.74; Zr 2.01 1.21 -1.23; Zr 1.15 -1.84 -2.01; Al -1.38 0.14 -2.63; Al -3.03 -0.01 0.18; Zr -0.65 3.07 -0.64; Zr -1.45 1.74 2.38; Zr -1.73 -1.86 2.19; Al 1.07 -0.91 3.06; O 3.35 -0.35 -0.33; O -2.80 -0.03 2.06; O -2.95 -1.87 0.39; O 0.13 -0.49 -3.50; O -3.12 0.15 -1.66; O 2.27 0.42 2.74"}, "highest_top": {"distance_from_the_lowest_site_Å": 4.1, "film's_bonds_changed_since_then": {"broken": {"Al–O": 1, "Zr–O": 7}, "made": {"Al–O": 2, "Zr–O": 4}}, "neighbours_Å": "O 1.97, O 1.98, O 2.16, O 2.41, Zr 2.54, O 2.68, Zr 2.69, Zr 3.50", "guest's_Bader_charge_e": 0.96, "cell's_moment_μB": 2.0, "guest's_Hirshfeld_moment_μB": 1.33, "highest_filled_level": {"over_the_film's_valence_edge_eV": 3.02, "share_on_the_guest": 0.43}, "lowest_empty_level": {"over_the_film's_valence_edge_eV": 4.07, "share_on_the_guest": 0.13}, "film's_strain_energy_eV": 5.48, "atoms_within_3.6_Å_of_the_guest_xyz": "O -0.87 -1.40 1.08; O 0.94 0.45 -1.69; O -0.53 0.99 1.85; O -1.85 -0.49 -1.47; Zr 1.10 2.18 0.71; O -0.84 2.49 -0.52; Zr -1.00 -2.32 -0.95; Zr -0.90 1.43 -2.33; O 1.15 -2.53 -0.97; Al -1.36 -0.49 2.63; Al 2.72 0.61 -1.66; O 3.16 1.07 -0.05; O -3.36 -0.20 0.94; Zr 3.08 0.05 1.67"}, "hops": [{"top_eV": 1.84, "neighbours_at_the_top_Å": "O 1.88, O 2.06, O 2.08, O 2.22, Zr 2.70, Zr 2.74", "next_site_eV": 1.62, "neighbours_there_Å": "O 2.00, O 2.04, O 2.21, O 2.23, O 2.33", "guest_moves_Å": 0.9, "film's_largest_move_Å": 1.7, "lesser_sites_passed": 3}, {"top_eV": 3.55, "neighbours_at_the_top_Å": "O 1.95, O 2.06, O 2.15, O 2.33, O 2.44, O 2.54, Zr 2.65, Zr 2.72", "next_site_eV": 2.04, "neighbours_there_Å": "O 1.98, O 2.09, O 2.15, O 2.16, O 2.18, O 2.27, Zr 2.65, Zr 2.69", "guest_moves_Å": 1.6, "film's_largest_move_Å": 1.4, "lesser_sites_passed": 3}, {"top_eV": 3.9, "neighbours_at_the_top_Å": "O 1.97, O 1.98, O 2.16, O 2.41, Zr 2.54, O 2.68, Zr 2.69, Zr 3.50", "next_site_eV": 1.88, "neighbours_there_Å": "O 2.02, O 2.03, O 2.17, O 2.21, O 2.32, Zr 2.66, Zr 2.76", "guest_moves_Å": 4.1, "film's_largest_move_Å": 0.9, "lesser_sites_passed": 4}, {"top_eV": 3.7, "neighbours_at_the_top_Å": "O 1.90, O 2.11, O 2.28, O 2.37, Zr 2.54", "next_site_eV": 1.45, "neighbours_there_Å": "O 2.04, O 2.05, O 2.11, O 2.15, O 2.18, Zr 2.66", "guest_moves_Å": 3.6, "film's_largest_move_Å": 0.9, "lesser_sites_passed": 5}, {"top_eV": 3.11, "neighbours_at_the_top_Å": "O 1.85, O 1.97, O 2.19", "next_site_eV": 1.03, "neighbours_there_Å": "O 2.06, O 2.08, O 2.13, O 2.14, Zr 2.60, O 2.60, O 2.84, Zr 2.89", "guest_moves_Å": 2.6, "film's_largest_move_Å": 1.5, "lesser_sites_passed": 6}, {"top_eV": 2.22, "neighbours_at_the_top_Å": "O 2.06, O 2.11, O 2.20, O 2.28, O 2.57, Zr 2.64, Zr 2.75", "next_site_eV": 1.56, "neighbours_there_Å": "O 2.06, O 2.08, O 2.08, O 2.22, O 2.31, Al 2.52, Zr 2.79", "guest_moves_Å": 1.6, "film's_largest_move_Å": 1.0}], "film's_bonds_changed_at_the_end": {"broken": {"Al–O": 4, "Zr–O": 4}, "made": {"Al–O": 2, "Zr–O": 3}}, "lasting_change_in_the_film_eV": -0.07}}, "cell 2": {"search": "331 pulls and 25 bands met 222 sites and 26 converged saddles, in 17,980 force calls, of which the last 5,269 gained little or nothing.", "barrier_eV": {"r²SCAN": 3.61, "r²SCAN+rVV10": 3.59, "PBEsol": 3.29, "HSE06": 3.5, "DD-PBE0": 3.5}, "r²SCAN": {"lowest_site": {"film's_bonds_changed": {"broken": {"Al–O": 1, "Zr–O": 3}, "made": {"Al–O": 3, "Zr–O": 1}}, "neighbours_Å": "O 1.92, O 2.03, O 2.06, O 2.12, Zr 2.63", "guest's_Bader_charge_e": 1.16, "cell's_moment_μB": 0, "highest_filled_level": {"over_the_film's_valence_edge_eV": 2.76, "share_on_the_guest": 0.35}, "film's_strain_energy_eV": 5.23, "atoms_within_3.6_Å_of_the_guest_xyz": "O -1.72 -0.83 0.16; O -0.14 0.93 1.80; O 1.13 1.68 -0.37; O 0.45 -0.01 -2.08; Zr 1.44 -1.89 -1.12; Zr -0.60 2.11 -1.75; Al 0.36 2.59 1.22; O -2.48 1.31 -1.22; O 2.09 -2.21 0.85; Al -3.14 0.44 0.20; Zr -1.48 -2.94 0.48; Al 2.10 0.82 -2.46; O -0.11 -2.35 -2.48; Zr -1.37 -0.09 3.15; O -0.69 3.39 0.00; O 0.31 -1.39 3.21; O 3.04 -0.60 -1.75"}, "highest_top": {"distance_from_the_lowest_site_Å": 3.3, "film's_bonds_changed_since_then": {"broken": {"Al–O": 6, "Zr–O": 1}, "made": {"Al–O": 4, "Zr–O": 2}}, "neighbours_Å": "O 1.87, O 1.97, O 2.23, O 2.30, O 2.41, Al 2.50", "guest's_Bader_charge_e": 0.67, "cell's_moment_μB": 0.0, "guest's_Hirshfeld_moment_μB": 0.27, "lowest_empty_level": {"over_the_film's_valence_edge_eV": 3.7, "share_on_the_guest": 0.32}, "film's_strain_energy_eV": 7.4, "atoms_within_3.6_Å_of_the_guest_xyz": "O 0.83 0.99 -1.35; O -1.33 0.86 1.16; O 2.04 -0.88 0.25; O -1.58 -1.63 0.35; O 1.56 1.61 0.88; Al -0.03 -2.08 -1.40; Al 2.68 0.74 -0.15; Zr 0.24 1.60 2.53; Zr -0.65 1.21 -2.72; O 0.85 -3.13 -0.28; Zr -2.26 -0.77 2.23; Zr -2.96 -0.89 -1.22; O -2.65 1.11 -1.89; O 1.63 0.11 3.14"}, "hops": [{"top_eV": 1.12, "top_is": "the highest point of a pull or a band, as no saddle converged", "neighbours_at_the_top_Å": "O 1.76, O 1.99, O 2.71, Zr 2.77", "next_site_eV": 0.17, "neighbours_there_Å": "O 1.92, O 2.09, O 2.11, O 2.13, Zr 2.66", "guest_moves_Å": 1.4, "film's_largest_move_Å": 0.3}, {"top_eV": 3.61, "neighbours_at_the_top_Å": "O 1.87, O 1.97, O 2.23, O 2.30, O 2.41, Al 2.50", "next_site_eV": 2.01, "neighbours_there_Å": "O 1.98, O 2.08, O 2.19, O 2.29, O 2.33, Al 2.58", "guest_moves_Å": 3.5, "film's_largest_move_Å": 1.3, "lesser_sites_passed": 5}, {"top_eV": 2.9, "top_is": "the highest point of a pull or a band, as no saddle converged", "neighbours_at_the_top_Å": "O 2.00, O 2.08, O 2.18, O 2.26, O 2.46, Zr 2.73, O 2.88", "next_site_eV": 0.64, "neighbours_there_Å": "O 1.96, O 2.06, O 2.17, O 2.20, O 2.21, Al 2.54, Zr 2.59, Al 2.70", "guest_moves_Å": 1.9, "film's_largest_move_Å": 1.2, "lesser_sites_passed": 1}, {"top_eV": 2.8, "top_is": "the highest point of a pull or a band, as no saddle converged", "neighbours_at_the_top_Å": "O 1.86, O 2.03, O 2.32, O 2.50, Al 2.55", "next_site_eV": 0.69, "neighbours_there_Å": "O 2.11, O 2.13, O 2.16, O 2.17, O 2.25, Al 2.60, Zr 2.61", "guest_moves_Å": 2.2, "film's_largest_move_Å": 1.4, "lesser_sites_passed": 3}, {"top_eV": 2.78, "neighbours_at_the_top_Å": "O 2.01, O 2.09, O 2.10, O 2.18, O 2.22, Zr 2.58, Zr 2.67", "next_site_eV": 2.17, "neighbours_there_Å": "O 2.09, O 2.12, O 2.13, O 2.18, O 2.20, O 2.25, Zr 2.56, Zr 2.58, Zr 2.61", "guest_moves_Å": 1.5, "film's_largest_move_Å": 1.5, "lesser_sites_passed": 1}, {"top_eV": 3.25, "neighbours_at_the_top_Å": "O 2.00, O 2.08, O 2.08, O 2.13, O 2.31, Zr 2.56, Zr 2.58", "next_site_eV": 2.62, "neighbours_there_Å": "O 1.99, O 2.00, O 2.04, O 2.12, Zr 2.39", "guest_moves_Å": 1.4, "film's_largest_move_Å": 1.3, "lesser_sites_passed": 2}], "film's_bonds_changed_at_the_end": {"broken": {"Al–O": 8, "Zr–O": 12}, "made": {"Al–O": 6, "Zr–O": 11}}, "lasting_change_in_the_film_eV": 0.21}}}, "doubts": ["Some of these results are doubtful; see the notes after them."], "notes_on_the_results": {"doubts": ["At the lowest site in cell 1, the state in r²SCAN, r²SCAN+rVV10, PBEsol, HSE06 and DD-PBE0 has a moment of about 0 μB, but the structure was found with 2.", "At the lowest site in cell 2, the program questions the state or energy in HSE06 (unconfirmed_nonmagnetic_state).", "At the highest top in cell 2, the state in HSE06 and DD-PBE0 has opposite spins on different atoms, but the structure was found without spin.", "In the single step over the highest top in cell 2, one of the film's atoms moves 0.9 Å, and the guest only 0.4 Å. That may be what frees the guest, or a lower chain may avoid it."]}, "run_times": ["further relaxations at one charge, in r²SCAN at the searches' cutoff, in our DFT code, 2 runs (111 atoms): 116 to 155 s each on one H100.", "a stretch of the search for hops, in r²SCAN at the searches' cutoff, in our DFT code, 5 runs (111 atoms): 430 to 1,318 s each on one H100.", "searches for saddles and their ends with a learned potential, and not DFT, 4 runs (111 atoms): 800 to 993 s each on one shared H100.", "saddles from proposed paths, in r²SCAN at the searches' cutoff, in our DFT code (111 atoms): 500 s on one H100.", "bands that could complete a lower chain, in r²SCAN at the searches' cutoff, in our DFT code, 3 runs (111 atoms): 91 to 114 s each on one H100.", "single points in r²SCAN, with the search for lower states, in our DFT code, 8 runs (110 to 111 atoms): 151 to 1,862 s each on 8 vCPUs (AMD EPYC 9755).", "single points in r²SCAN, then r²SCAN+rVV10, then PBEsol, with the search for lower states, in our DFT code, 4 runs (111 atoms): 384 to 619 s each on 8 vCPUs (AMD EPYC 9755).", "single points in HSE06, then DD-PBE0, with the search for lower states, in our DFT code, 4 runs (111 atoms): 29 to 72 s each on one H100.", "relaxations of the film with the guest taken out, in r²SCAN at the searches' cutoff, in our DFT code, 2 runs (110 atoms): 260 to 343 s each on 4 vCPUs (AMD EPYC 9755)."]}